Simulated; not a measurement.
{"formula": "Pt2Te", "space_group": "Cmcm", "property": "plasma frequency and Fermi velocity", "method": {"name": "r²SCAN+rVV10", "program": "The DFT code and BoltzTraP2 26.3.1", "known_error": "In our tests on 28 metals, its plasma frequencies missed the measured ones by 13% in the median and were mostly too high, most of all in the magnets Fe and FeSn, at 1.7 and 2.6 times the measured."}, "notes": ["BoltzTraP2 interpolated the bands from 1836 irreducible k-points. The sums over the Fermi surface are at 300 K, without spin–orbit coupling. The plasma frequency is Drude's, unscreened. All electrons are taken to have one mean free path λ, which isn't calculated. Correlations that make electrons heavier are left out."], "values": {"plasma_frequency_eV": 3.66, "rms_fermi_velocity_1e5_m_per_s": 4.14, "resistivity_times_mean_free_path_1e-16_ohm_m2": 17.1, "lowest_plasma_frequency_eV": 2.88, "highest_plasma_frequency_eV": 4.26, "resistivity_times_mean_free_path_along_best_axis_1e-16_ohm_m2": 12.6, "resistivity_times_mean_free_path_along_worst_axis_1e-16_ohm_m2": 26.5}, "structure": {"cell": {"a": 3.945, "b": 16.033, "c": 3.927}, "sites": [["Pt", "4c", 0, 0.0614, 0.25], ["Pt", "4c", 0, 0.431, 0.25], ["Te", "4c", 0, 0.8259, 0.25]], "relaxed_in": "r²SCAN+rVV10", "starting_structure": "a calculated one from the Alexandria database"}, "ground_state": {"method": "r²SCAN+rVV10", "program": "dft", "energy_above_hull_meV_per_atom": 85, "magnetic_order": "none"}, "notes_on_the_results": {"notes": ["The plasma frequency is 4.26 eV along c, 3.70 along a and 2.88 along b, with a root mean square of 3.66. On their own k-mesh, these sums have 0.62 states per eV and atom at the Fermi level.", "The resistivity times λ is 12.6 × 10⁻¹⁶ Ω m² along c, 17.2 along a and 26.5 along b, with a harmonic mean of 17.1."]}, "run_times": {"this_property": ["r²SCAN+rVV10 single point with band energies (6 atoms, 384 k-points, bands at 116 k-points): 20 s on 4 vCPUs (AMD EPYC).", "r²SCAN+rVV10 single point with band energies, 7 runs (6 atoms, 384 k-points): from 7 s (bands at 264 k-points) to 12 s (bands at 918 k-points) on 16 vCPUs (AMD EPYC), summing to 69 s.", "BoltzTraP2, band interpolation and Boltzmann transport, 4 runs (6 atoms, 4 bands): from 3 s (116 irreducible k-points) to 18 s (1,836 irreducible k-points) on 4 vCPUs (AMD EPYC), summing to 28 s.", "Together these used 22 vCPU-minutes."]}}